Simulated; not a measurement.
{"formula": "Ni(O2)F", "space_group": "C222_1", "property": "phonon spectrum", "method": {"name": "harmonic phonons by finite displacements in r²SCAN+U", "program": "The DFT code for the forces and phonopy 4.13 for the dynamical matrices, with our own scripts for the force constants, their interpolation and the sums", "known_error": "In our tests on crystals that r²SCAN makes magnetic metals, the highest optical frequency at Γ, without any longitudinal shift, was typically 4% from the measured one and at worst 19% (12 crystals), but it gave a stable ferromagnet (hcp Co) a large imaginary mode in two programs. Those tests had phonopy's usual interpolation, and not this one, which hasn't been tested against measurement. It's least sure for the softest sound waves, which it can make too stiff or too soft, and so for the displacements, above all in layers, chains or molecules."}, "notes": ["The force constants are from frozen waves at 6 distinct wavevectors, on a superlattice that is at least 8 Å across.", "The electrons are smeared by 0.15 eV, which weakens any anomaly that comes from the Fermi surface.", "On a superlattice under 10 Å across the displacements may be off by 5% or more, since it has few of the long waves on which they rest.", "The sums over the modes are given whether or not the crystal survives to each temperature, and leave out anharmonicity, thermal expansion, the electrons' part and the spins' part.", "The k-points can move a metal's low modes far: in our tests a denser mesh raised one by half in one metal, and made a large imaginary one real in another.", "An instability that the Fermi surface causes between the calculated wavevectors could be missed, as could a weak one to a uniform strain.", "The Debye temperature is that of a Debye spectrum with the same mean frequency, and can lie far from the usual one, which rests on the sound waves.", "Wavevectors q are in the reciprocal axes of the conventional cell.", "The remaining notes are on the crystal's structure and ground state.", "The crystal's O₂ or O₃ groups have unpaired electrons, which r²SCAN+U spreads into a band. The superoxides of K, Rb and Cs are really insulators (Kováčik et al., 2012, arXiv:1206.1423), and this crystal may well be one too.", "r²SCAN+U can choose the wrong magnetic order, or give one to a crystal that really has none."], "caution": "Some of these results are doubtful; see the notes after them.", "values": {"has_imaginary_modes": false, "highest_frequency_cm-1": 1152, "optical_frequencies_at_gamma_cm-1": [114, 141, 158, 189, 196, 259, 274, 280, 304, 352, 365, 384, 395, 476, 493, 506, 524, 543, 544, 980, 1152], "frequencies_at_zone_boundary_cm-1": {"q = (1, 0, 0)": [66, 90, 94, 120, 134, 175, 194, 207, 245, 269, 280, 299, 334, 372, 379, 392, 444, 487, 508, 533, 546, 567, 975, 1073], "q = (1, 0, 1/2)": [82, 82, 123, 123, 160, 160, 176, 176, 241, 241, 304, 304, 357, 357, 398, 398, 469, 469, 523, 523, 546, 546, 1010, 1010], "q = (1/2, 1/2, 0)": [97, 116, 129, 131, 176, 181, 212, 222, 248, 256, 274, 277, 333, 342, 388, 397, 472, 495, 496, 500, 552, 556, 1010, 1088], "q = (1/2, 1/2, 1/2)": [101, 101, 150, 150, 184, 184, 206, 206, 243, 243, 274, 274, 340, 340, 386, 386, 479, 479, 504, 504, 552, 552, 1038, 1038], "q = (0, 0, 1/2)": [102, 102, 112, 112, 154, 154, 210, 210, 236, 236, 294, 294, 352, 352, 391, 391, 481, 481, 493, 493, 569, 569, 1080, 1080]}, "dispersion_cm-1": {"(ζ, 0, 0)": {"ζ = 0": [0, 0, 0, 114, 141, 158, 189, 196, 259, 274, 280, 304, 352, 365, 384, 395, 476, 493, 506, 524, 543, 544, 980, 1152], "ζ = 1/4*": [28, 55, 72, 135, 139, 145, 205, 212, 257, 268, 277, 300, 350, 366, 376, 392, 474, 486, 502, 527, 541, 555, 989, 1132], "ζ = 1/2*": [55, 92, 103, 124, 138, 176, 220, 230, 249, 266, 266, 292, 344, 367, 368, 387, 468, 477, 500, 531, 543, 565, 1000, 1092], "ζ = 3/4*": [78, 80, 104, 122, 159, 162, 190, 236, 245, 258, 285, 289, 337, 371, 374, 388, 451, 483, 505, 533, 545, 568, 988, 1073], "ζ = 1": [66, 90, 94, 120, 134, 175, 194, 207, 245, 269, 280, 299, 334, 372, 379, 392, 444, 487, 508, 533, 546, 567, 975, 1073]}, "(0, ζ, 0)": {"ζ = 0": [0, 0, 0, 114, 141, 158, 189, 196, 259, 274, 280, 304, 352, 365, 384, 395, 476, 493, 506, 524, 543, 544, 980, 1152], "ζ = 1/4*": [28, 51, 103, 110, 141, 184, 185, 205, 249, 262, 278, 301, 348, 354, 392, 395, 484, 491, 506, 507, 544, 548, 982, 1140], "ζ = 1/2*": [60, 81, 116, 139, 159, 188, 202, 218, 239, 248, 273, 290, 341, 349, 392, 399, 476, 488, 506, 507, 544, 554, 984, 1111], "ζ = 3/4*": [68, 97, 121, 131, 140, 171, 193, 208, 239, 271, 287, 290, 333, 358, 384, 397, 452, 487, 508, 526, 545, 562, 979, 1084], "ζ = 1": [66, 90, 94, 120, 134, 175, 194, 207, 245, 269, 280, 299, 334, 372, 379, 392, 444, 487, 508, 533, 546, 567, 975, 1073]}, "(0, 0, ζ)": {"ζ = 0": [0, 0, 0, 114, 141, 158, 189, 196, 259, 274, 280, 304, 352, 365, 384, 395, 476, 493, 506, 524, 543, 544, 980, 1152], "ζ = 1/8*": [30, 34, 53, 120, 140, 154, 191, 195, 258, 272, 282, 301, 350, 364, 385, 395, 478, 493, 501, 514, 548, 552, 989, 1147], "ζ = 1/4*": [59, 64, 98, 132, 138, 144, 194, 196, 254, 266, 286, 297, 347, 361, 387, 394, 483, 491, 493, 500, 557, 562, 1013, 1133], "ζ = 3/8*": [83, 91, 113, 130, 146, 148, 198, 205, 244, 250, 291, 295, 347, 357, 389, 393, 483, 486, 489, 495, 565, 568, 1046, 1110], "ζ = 1/2": [102, 102, 112, 112, 154, 154, 210, 210, 236, 236, 294, 294, 352, 352, 391, 391, 481, 481, 493, 493, 569, 569, 1080, 1080]}}, "density_of_states": {"bin_width_cm-1": 100, "percent_of_modes": [6, 22, 22, 17, 10, 15, 0, 0, 0, 1, 6, 1]}, "mean_frequency_cm-1": 370, "mean_frequency_by_element_cm-1": {"Ni": 213, "O": 464, "F": 339}, "debye_temperature_of_the_mean_frequency_K": 710, "widest_gap_cm-1": 406, "branch_groups": [{"branches": 12, "range_cm-1": [0, 312], "kinetic_energy_percent": {"Ni": 40, "O": 36, "F": 24}}, {"branches": 4, "range_cm-1": [332, 400], "kinetic_energy_percent": {"O": 49, "F": 35, "Ni": 16}}, {"branches": 6, "range_cm-1": [444, 569], "kinetic_energy_percent": {"O": 62, "F": 29}}, {"branches": 2, "range_cm-1": [975, 1152], "kinetic_energy_percent": {"O": 99}}], "zero_point_energy_meV_per_atom": 68.8, "vibrational_free_energy_meV_per_atom": {"50 K": 69, "100 K": 67, "200 K": 58, "298 K": 42, "600 K": -45, "1000 K": -214}, "vibrational_entropy_J_per_K_mol_atoms": {"50 K": 1.1, "100 K": 4.7, "200 K": 12.7, "298 K": 19.6, "600 K": 34.4, "1000 K": 46.5}, "isochoric_heat_capacity_J_per_K_mol_atoms": {"50 K": 2.8, "100 K": 8.0, "200 K": 15.3, "298 K": 19.0, "600 K": 22.9, "1000 K": 24.1}, "isochoric_specific_heat_at_298_K_J_per_g_K": 0.692, "mean_on_site_force_constant_N_per_m": {"Ni": 223, "O": 281, "F": 155}, "rms_displacement_along_one_axis_at_298_K_Å": {"Ni": 0.087, "O": 0.089, "F": 0.095}, "rms_displacement_along_one_axis_at_0_K_Å": {"Ni": 0.044, "O": 0.058, "F": 0.059}, "rms_displacement_by_axis_at_298_K_Å": {"Ni": {"a": 0.103, "b": 0.073, "c": 0.081}, "O": {"a": 0.098, "b": 0.079, "c": 0.09}, "F": {"a": 0.094, "b": 0.096, "c": 0.094}}}, "structure": {"cell": {"a": 5.266, "b": 6.251, "c": 4.828}, "sites": [["Ni", "4b", 0, 0.1991, 0.25], ["O", "8c", 0.158, 0.3954, 0.9788], ["F", "4a", 0.1514, 0, 0]], "relaxed_in": "r²SCAN+U (U = 2.4 eV on Ni)", "starting_structure": "a calculated one from the Alexandria database"}, "ground_state": {"method": "r²SCAN+U", "program": "dft", "energy_above_hull_meV_per_atom": 190, "magnetic_order": "ferromagnetic"}, "notes_on_the_results": {"notes": ["For the interpolation, each force constant is shared among its pair's periodic images, with weights that fall as the seventh power of their distance, and the shares are then adjusted to meet Born and Huang's conditions of rotational invariance and zero stress. That leaves the modes at the superlattice's own wavevectors as they were calculated.", "The zone's boundary is listed only where a wave doubles the cell. The softest mode there has 92% of its kinetic energy on Ni. Ni moves furthest.", "It's calculated as a metal, without LO–TO splitting, so if the real crystal has a gap, the top of each band of modes may be too low.", "The forces are those of its calculated ferromagnetic order at 0 K.", "The dispersion's lines are in the reciprocal axes of the conventional cell, and run from Γ up to the wave that doubles the primitive cell. A point with * is interpolated, which is least sure for the lowest branches, and can make a real mode imaginary, or an imaginary one real. On a superlattice under 10 Å across, a low mode with * can be off by half or more, as one was in our test of HfVGe.", "The remaining notes are on the crystal's structure and ground state.", "Another structure of this formula, one from Alexandria in space group Pmn2_1, lies 82 meV per atom below the crystal."]}, "run_times": {"this_property": ["r²SCAN+U single point, 58 runs (spin-polarised): from 21 s (8 atoms, 1,152 k-points) to 92 s (16 atoms, 576 k-points) on 16 vCPUs (AMD EPYC), summing to 57 min.", "phonopy, phonon spectrum and thermal properties from given force constants (8 atoms): 2 s on 4 vCPUs (AMD EPYC).", "phonopy, phonon spectrum and thermal properties from given force constants (8 atoms): 1 s on 1 vCPU (Intel Xeon).", "phonopy, phonon density of states from given force constants (8 atoms): 1 s on 1 vCPU (Intel Xeon).", "phonopy, phonon dispersion from given force constants (8 atoms): 1 s on 1 vCPU (Intel Xeon).", "Together these used 15 vCPU-hours."]}}